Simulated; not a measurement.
{"series": "H2O* → OH* + H* on CsCl-type RuSi(110)", "what_changes": "the layer that covers the face", "about": "These values are gathered from the members' own records, and the series may have further members that aren't given here. A pair of members is compared in the methods that have both. The methods disagree on it if two put it in opposite orders, each by more than any stated margin, and it's otherwise too close to tell if one is within that margin. Signs are counted likewise. A percentage is null where the mean size is within the margin. Agreement between methods doesn't show that they're right.", "quantities": [{"quantity": "the top above the free molecule, in eV", "methods_and_checks": ["Plane-wave PAW DFT. rev-vdW-DF2 made the structures and vibrations, from starts that learned potentials proposed, and r²SCAN+rVV10, optB88-vdW and RPBE are single points on those structures. optB88-vdW is close kin to rev-vdW-DF2, so their agreement shows little. RPBE has no dispersion, so it binds large fragments too weakly, to the slab and to each other. A star marks what is adsorbed. Energies are electronic, with no zero-point energy unless they say so. PET-MAD ran with D3 dispersion. A covered cell keeps its whole layer, and no barrier to getting through that is counted. Against 15 barriers of small molecules on Ru, Rh, Ir and NiAl, derived from measurements (three are those of functionals that match molecular beams, one of them RPBE), the mean absolute error was 0.41 eV (46% of the mean size) in rev-vdW-DF2, 0.50 (55%) in r²SCAN+rVV10, 0.35 (39%) in optB88-vdW and 0.16 (18%) in RPBE. On average rev-vdW-DF2 put the 7 from the gas 0.56 eV (77%) too low, the 5 splittings on the surface 0.29 eV (31%) too low and the 3 recombinations 0.28 eV (22%) too high. In rev-vdW-DF2, 29 differences between them of over 0.2 eV (0.87 on average) were 58% off, and 86% had the right sign. So rev-vdW-DF2 missed our pass mark (0.2 eV and 25%, with differences under 50% off and 85% right in sign). RPBE met it. Trends between faces are barely tested. No measured case had a halogen, a precursor or a large ligand, or was on Mo or a silicide. That check is of clean faces. Among spectators only two values were checked, water's binding among O on Ru and CO's barrier to burning among O on Rh (with 0.44 of a layer, against the measured 0.5), and the mean absolute error was 0.18 eV (20% of the mean size) in rev-vdW-DF2, 0.33 (37%) in r²SCAN+rVV10, 0.18 (21%) in optB88-vdW and 0.27 (30%) in RPBE. These are too few for a pass."], "members": [{"member": "none", "rev-vdW-DF2": 0.39, "r²SCAN+rVV10": 0.45, "optB88-vdW": 0.35, "RPBE": 0.84}, {"member": "O*, 13 in the cell, or 13.4 a nm²", "note": "Its own record lists doubts. ", "rev-vdW-DF2": 0.17, "r²SCAN+rVV10": 0.01, "optB88-vdW": 0.07, "RPBE": 0.79}], "agreement": {"margin": 0.05, "all methods but RPBE": {"on_each_member's_sign": {"agree": 1, "disagree": 0, "too_close_to_tell": 1}, "on_each_pair's_order": {"agree": 1, "disagree": 0}}, "all methods": {"on_each_member's_sign": {"agree": 1, "disagree": 0, "too_close_to_tell": 1}, "on_each_pair's_order": {"agree": 0, "disagree": 0, "too_close_to_tell": 1}}, "r²SCAN+rVV10 against rev-vdW-DF2": {"on_each_member's_sign": {"agree": 1, "disagree": 0, "too_close_to_tell": 1}, "on_each_pair's_order": {"agree": 1, "disagree": 0}, "mean_difference": -0.05, "mean_absolute_difference_as_percent_of_the_mean_size": 39.3, "mean_absolute_difference_in_changes_between_members_as_percent_of_their_mean_size": 100.0}, "optB88-vdW against rev-vdW-DF2": {"on_each_member's_sign": {"agree": 2, "disagree": 0}, "on_each_pair's_order": {"agree": 1, "disagree": 0}, "mean_difference": -0.07, "mean_absolute_difference_as_percent_of_the_mean_size": 25.0, "mean_absolute_difference_in_changes_between_members_as_percent_of_their_mean_size": 27.3}, "RPBE against rev-vdW-DF2": {"on_each_member's_sign": {"agree": 2, "disagree": 0}, "on_each_pair's_order": {"agree": 0, "disagree": 0, "too_close_to_tell": 1}, "mean_difference": 0.535, "mean_absolute_difference_as_percent_of_the_mean_size": 191.1, "mean_absolute_difference_in_changes_between_members_as_percent_of_their_mean_size": 77.3}}}]}